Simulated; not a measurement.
{"formula": "C32H22Cd2N6O14", "space_group": "P-1", "property": "band gap", "method": {"name": "HSE06, without phonons or spin–orbit coupling, but for the values that name the coupling", "program": "dft", "known_error": "In our tests on 150 semiconductors to which it gave 1 to 4 eV, HSE06 missed the measured gap by 0.3 eV on average, and was up to about 1 eV too narrow in ionic ones."}, "notes": ["Coordinates of k are in the reciprocal axes of the conventional cell."], "values": {"band_gap_eV": 3.38, "gap_type": "direct", "valence_top_at": "zone-boundary point k = (0.5, −0.5, 0.5)", "conduction_bottom_at": "zone-boundary point k = (0.5, −0.5, 0.5)", "least_direct_gap_eV": 3.38, "band_gap_with_spin_orbit_eV": 3.38}, "structure": {"cell": {"a": 8.391, "b": 10.138, "c": 10.331, "alpha": 108.31, "beta": 95.06, "gamma": 102.06}, "sites": [["Cd", "2i", 0.0283, 0.0919, 0.3726], ["C", "2i", 0.0467, 0.8085, 0.2785], ["C", "2i", 0.0663, 0.5623, 0.2795], ["C", "2i", 0.0849, 0.317, 0.2814], ["C", "2i", 0.0932, 0.6692, 0.2198], ["C", "2i", 0.1142, 0.4352, 0.2213], ["C", "2i", 0.1699, 0.6501, 0.1033], ["C", "2i", 0.1945, 0.4173, 0.1073], ["C", "2i", 0.2224, 0.526, 0.0513], ["C", "2i", 0.328, 0.0561, 0.8219], ["C", "2i", 0.3316, 0.8751, 0.6219], ["C", "2i", 0.3796, 0.5698, 0.5663], ["C", "2i", 0.4267, 0.4456, 0.5993], ["C", "2i", 0.4197, 0.2117, 0.4347], ["C", "2i", 0.4221, 0.02, 0.2092], ["C", "2i", 0.4918, 0.0689, 0.8709], ["C", "2i", 0.4952, 0.8801, 0.6637], ["O", "2i", 0.0243, 0.849, 0.4027], ["O", "2i", 0.0136, 0.3324, 0.3855], ["O", "2i", 0.0387, 0.8821, 0.2015], ["O", "2i", 0.1355, 0.2072, 0.2242], ["O", "2i", 0.2977, 0.153, 0.475], ["O", "2i", 0.3344, 0.6056, 0.8848], ["O", "2i", 0.3554, 0.3976, 0.8887], ["N", "2i", 0.2502, 0.9611, 0.6992], ["N", "2i", 0.31, 0.5084, 0.9333], ["N", "2i", 0.4856, 0.3539, 0.4839], ["H", "2i", 0.0087, 0.5771, 0.3715], ["H", "2i", 0.1871, 0.7315, 0.0554], ["H", "2i", 0.2336, 0.3199, 0.0644], ["H", "2i", 0.2549, 0.1221, 0.8808], ["H", "2i", 0.2625, 0.8, 0.5234], ["H", "2i", 0.2679, 0.5301, 0.4885], ["H", "2i", 0.3209, 0.3808, 0.6235], ["H", "2i", 0.2941, 0.0136, 0.1746], ["H", "2i", 0.3531, 0.6417, 0.66], ["H", "2i", 0.4503, 0.8526, 0.029], ["H", "2i", 0.4748, 0.5127, 0.3108]], "relaxed_in": "r²SCAN+rVV10", "starting_structure": "a measured one from the Crystallography Open Database"}, "ground_state": {"method": "r²SCAN+rVV10", "program": "dft", "energy_above_hull_meV_per_atom": 298, "band_gap_eV": 2.32, "magnetic_order": "none"}, "notes_on_the_results": {"notes": ["Spin–orbit coupling doesn't change the gap in r²SCAN on this structure, and so is taken not to change HSE06's.", "The remaining notes are on the crystal's structure and ground state.", "Its volume ends 5% smaller than in the measured structure from which it began. The calculation leaves out thermal and zero-point expansion."]}, "run_times": {"this_property": ["HSE06 single point with band energies (76 atoms, 12 k-points, bands at 8 k-points): 45 s on 32 vCPUs (AMD EPYC).", "r²SCAN single point, 2 runs (76 atoms): 13 s (18 k-points) and 25 s (60 k-points) on 16 vCPUs (AMD EPYC).", "r²SCAN single point with band energies, 3 runs (76 atoms, 18 k-points): from 17 s (bands at 15 k-points) to 46 s (bands at 89 k-points) on 16 vCPUs (AMD EPYC), summing to 1.7 min.", "r²SCAN+SOC single point with band energies (76 atoms, 18 k-points, with a search for the band edges over many further k-points): 60 s on 16 vCPUs (AMD EPYC).", "Together these used 77 vCPU-minutes.", "Of these, the runs added for a study of the band edges with spin–orbit coupling (methods run: r²SCAN, r²SCAN+SOC) used 53 vCPU-minutes.", "A calculation may also rest on runs that weren't added for it."]}}